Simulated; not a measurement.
{"formula": "Ag3MnBr7", "space_group": "Cm", "property": "Bader charges", "method": {"name": "r²SCAN+U+rVV10 (U = 1.7 eV on Mn), with Bader's analysis of the density", "program": "our DFT code", "known_error": "In our tests on over 100 crystals, our DFT code's and VASP's mean charges of an element differed by 0.01 e in the median, and by about 0.3 e at most, in perchlorates, where our DFT code's match a calculation with all the electrons."}, "notes": ["Sites are numbered by element in the order of the structure's list, and are given only where an element's atoms differ by 0.05 e or more.", "A Bader charge is not an oxidation state: in a salt it's usually smaller, and in an alloy it also counts how the atoms share the space.", "Our own script averages the atoms' charges, and gives any maximum of the density on a bond between two like atoms of a non-metal or metalloid to those atoms.", "Electrons between the atoms, as in an electride, count as an atom's unless the density has a maximum there.", "The remaining notes are on the crystal's structure and ground state.", "r²SCAN+U+rVV10 can choose the wrong magnetic order, or give one to a crystal that really has none."], "caution": "The crystal's structure or ground state is in some doubt; see the notes after the results.", "structure": {"cell": {"a": 12.907, "b": 7.663, "c": 7.722, "beta": 121.89}, "sites": [["Ag", "2a", 0, 0, 0], ["Ag", "4b", -0.092, 0.2951, 0.4337], ["Mn", "2a", 0.5161, 0, -0.0482], ["Br", "2a", -0.0146, 0, 0.3553], ["Br", "2a", 0.395, 0, 0.1349], ["Br", "2a", 0.5978, 0, 0.7033], ["Br", "4b", -0.1388, 0.2437, 0.7338], ["Br", "4b", 0.1662, 0.2515, 0.1825]], "relaxed_in": "r²SCAN+U+rVV10 (U = 1.7 eV on Mn)", "starting_structure": "a calculated one from the Alexandria database"}, "values": {"mean_charges_e": {"Ag": 0.6, "Mn": 1.37, "Br": -0.45}, "charges_of_unlike_sites_e": {"Br1": -0.49, "Br2": -0.45, "Br3": -0.46, "Br4": -0.43, "Br5": -0.45}, "mean_basin_volumes_Å3": {"Ag": 20.4, "Mn": 11.6, "Br": 34.7}}, "ground_state": {"method": "r²SCAN+U+rVV10", "program": "our DFT code", "energy_above_hull_meV_per_atom": 88, "magnetic_order": "ferromagnetic"}, "notes_on_the_results": {"notes": ["The basins leave out 3% of the cell, where the density is under 0.001 electrons per bohr³.", "The remaining notes are on the crystal's structure and ground state.", "The crystal's relaxation moved far from the starting structure.", "The crystal comes out as a metal with its U, which suits insulators: a U favours moments, and an order of charges or orbitals that would open a gap can be missed."]}, "run_times": {"this_property": ["Our DFT code, r²SCAN+U+rVV10 single point with Bader charges (11 atoms, 294 k-points, spin-polarised): 2.3 min on 16 vCPUs (Intel Xeon)."]}}